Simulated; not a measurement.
{"formula": "AlTi2O5", "space_group": "Cmcm", "property": "vacancy", "of": {"defect": "O vacancy", "charge": 0}, "method": {"name": "r²SCAN+U (U = 1.4 eV on Ti) supercell, relaxed in a fixed cell", "program": "dft", "known_error": ""}, "notes": ["Only the neutral defect was calculated, though in a crystal with a gap a charged one may cost less.", "An element's sites are numbered in the order in which the structure lists them.", "The remaining notes are on the crystal's structure and ground state.", "r²SCAN+U can choose the wrong magnetic order, or give one to a crystal that really has none.", "A U can give moments to a compound with one d electron that really has none, as it does the metal SrVO₃, and VO₂, whose ions really pair."], "caution": "Some of these results are doubtful; see the notes after them.", "values": {"formation_energy_with_its_atom_put_in_its_element_eV": null, "element_as": null, "change_of_net_moment_muB": null}, "structure": {"cell": {"a": 3.713, "b": 9.852, "c": 9.542}, "sites": [["Al", "4c", 0, 0.1889, 0.25], ["Ti", "8f", 0, 0.1312, 0.5737], ["O", "4c", 0, 0.7397, 0.25], ["O", "8f", 0, 0.0558, 0.1165], ["O", "8f", 0, 0.3128, 0.085]], "relaxed_in": "r²SCAN+U (U = 1.4 eV on Ti)", "starting_structure": "a calculated one from the Alexandria database"}, "ground_state": {"method": "r²SCAN+U", "program": "dft", "energy_above_hull_meV_per_atom": 37, "magnetic_order": "ferromagnetic", "kind_of_order_is_decided_in_this_method": false}, "notes_on_the_results": {"notes": ["Those differ slightly, which adds to the error of any difference between the runs, and can by itself fail a check.", "Its energy isn't settled. The crystal itself has a lower form, into which the defect lets it relax. With the atom put back, the supercell of 96 atoms relaxes to 9 meV per atom under the crystal, or 0.88 eV in all. There O has moved furthest, by 0.16 Å, and to within 0.1 Å the space group is P1. It changes the moments of atoms over 5.0 Å away by up to 0.3 μB, so the supercell has left the crystal's magnetic state. In a supercell of 96 atoms that repeats every 10.5 Å, the calculation gave 6.01 eV for the vacancy on O3, against O₂'s fitted energy. The vacancy is set against the supercell relaxed without it, which lies 0.88 eV under the undistorted crystal. A lone vacancy's energy in this crystal may be very different, so nothing here counts as a value. A learned potential (PET-OMat) gave DFT its first guess.", "The remaining notes are on the crystal's structure and ground state.", "The magnetic order is undecided, since the lowest states are too close to rank with confidence."]}, "run_times": {"this_property": ["The learned potential PET-OMat, relaxations of a supercell with a vacancy (95 atoms, 3 defect positions): 64 s on 16 vCPUs (AMD EPYC).", "r²SCAN+U relaxation in a fixed cell, 16 runs (12 k-points, spin-polarised): from 8.8 min (95 atoms, 18 steps) to 71 min (95 atoms, 54 steps) on 16 vCPUs, summing to 7.8 h.", "r²SCAN+U single point, 2 runs (16 atoms, spin-polarised): 13 s (72 k-points) and 71 s (288 k-points) on 4 vCPUs (AMD EPYC 9R45).", "r²SCAN+U single point, 5 runs (48 k-points, spin-polarised): from 6.4 min (95 atoms) to 18 min (96 atoms) on 16 vCPUs (Intel Xeon), summing to 47 min.", "r²SCAN+U relaxation in a fixed cell, 2 runs (95 atoms, 12 k-points, spin-polarised): 2.1 h (23 steps) and 2.8 h (28 steps) on 16 vCPUs (Intel Xeon).", "Together these used 215 vCPU-hours.", "Its runs, timed or not, include those on the perfect crystal, but not any shared ones behind its element's energy."]}}